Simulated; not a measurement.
{"formula": "Pb0.743Ba0.257Te", "space_group": "Fm-3m", "property": "random alloy", "of": {"alloy": "Pb1-xBaxTe", "x": 0.257}, "method": {"name": "r²SCAN+rVV10 on a special quasirandom cell of 70 atoms, at 0 K and without the entropy of mixing; the gap is HSE06's without spin–orbit coupling, self-consistent on one k-point, plus what a dense mesh adds in the end members, and with degenerate band edges averaged", "program": "The DFT code, and icet 4.0 for the arrangement", "known_error": "In our tests on seven alloys with a gap and no moments, whose interaction parameters were between 0 and 0.25 eV, those lay 0.03 eV from measured or fitted values on average, usually above."}, "notes": ["The distances are means over each shared site's 6 nearest atoms.", "The formation energy is relative to bcc Ba, fcc Pb and trigonal Te."], "structure": {"cell": {"a": 6.633}, "sites": [[{"Pb": 0.743, "Ba": 0.257}, "4a", 0, 0, 0], ["Te", "4b", 0.5, 0.5, 0.5]], "relaxed_in": "r²SCAN+rVV10", "starting_structure": "one between the relaxed PbTe and BaTe, both begun in the structure of PbTe, which is a measured one from the Crystallography Open Database"}, "values": {"band_gap_eV": null, "end_members_gaps_in_this_structure_eV": {"PbTe": 1.15, "BaTe": 2.3}, "mixing_energy_meV_per_atom": 23.6, "interaction_parameter_eV_per_shared_site": 0.247, "formation_energy_eV_per_atom": -0.884, "density_g_per_cm3": 7.21, "volume_Å3_per_atom": 36.49, "volume_above_vegards_law_percent": 0.3, "mean_nearest_neighbour_distances_Å": {"Pb–Te": 3.29, "Ba–Te": 3.42}}, "ground_state": {"method": "r²SCAN+rVV10", "program": "dft", "energy_above_hull_meV_per_atom": 24}, "notes_on_the_results": {"notes": ["Its gap in HSE06 has no value. Taken as they stand, this cell's levels give 1.88 eV, but that is 0.4 eV above the line between the end members' gaps, and so small a cell probably lacks the clusters that would narrow it.", "The structure is the supercell's average, in PbTe's symmetry, and the atoms lie up to 0.25 Å from its sites. A learned potential took the relaxation's first steps, and DFT finished it."]}, "run_times": {"this_property": ["r²SCAN+rVV10 single point, 4 runs (2 atoms): from 5 s (5×5×5 k-mesh, spin-polarised) to 10 s (8×8×8 k-mesh) on 4 vCPUs, summing to 29 s.", "r²SCAN+rVV10 relaxation (2 atoms, 5×5×5 k-mesh, 5 steps): 11 s on 4 vCPUs (Intel Xeon).", "r²SCAN+rVV10 single point with band energies, 3 runs (2 atoms): from 4 s (35 k-points, bands at 4 k-points) to 7 s (5×5×5 k-mesh, bands at 47 k-points) on 4 vCPUs, summing to 17 s.", "r²SCAN+rVV10+SOC single point with band energies, 3 runs (2 atoms): from 5 s (5×5×5 k-mesh, with a search for the band edges over many further k-points) to 10 s (5×5×5 k-mesh, bands at 9 k-points) on 4 vCPUs, summing to 22 s.", "The learned potential PET-MAD, first guess at the structure, which DFT may not use (2 atoms): 11 s on 4 vCPUs (AMD EPYC).", "r²SCAN+rVV10 single point, 3 runs (2 atoms): from 5 s (5×5×5 k-mesh, spin-polarised) to 12 s (280 k-points) on 4 vCPUs (Intel Xeon), summing to 24 s.", "r²SCAN+rVV10 relaxation, 4 runs (2 atoms): from 6 s (4×4×4 k-mesh, 2 steps) to 9 s (432 k-points, 3 steps) on 4 vCPUs (Intel Xeon), summing to 30 s.", "r²SCAN+rVV10 relaxation (70 atoms, 2×2×2 k-mesh, 6 steps): 4.5 min on 16 vCPUs (Intel Xeon).", "r²SCAN+rVV10 single point with band energies, 4 runs (2 atoms): from 5 s (5×5×5 k-mesh, bands at 6 k-points) to 10 s (5×5×5 k-mesh, bands at 47 k-points) on 4 vCPUs (Intel Xeon), summing to 27 s.", "r²SCAN+rVV10 single point with band energies (70 atoms, 1 k-point, bands at 4 k-points): 43 s on 16 vCPUs (Intel Xeon).", "The learned potential PET-MAD, relaxations of the shaken end members, with the choice of their supercell (70 atoms): 27 s on 4 vCPUs (Intel Xeon).", "HSE06 single point with band energies, 2 runs (2 atoms, bands at 4 k-points): 8 s (6×6×6 k-mesh) and 8 s (35 k-points) on 16 vCPUs (AMD EPYC).", "HSE06 single point with band energies, 2 runs (2 atoms, bands at 4 k-points): 7 s (5×5×5 k-mesh) and 11 s (35 k-points) on 16 vCPUs (Intel Xeon).", "icet and the learned potential PET-MAD, search for a special quasirandom structure, and its relaxation to start DFT from (70 atoms): 35 s on 4 vCPUs (AMD EPYC).", "r²SCAN+rVV10+SOC single point with band energies (2 atoms, 35 k-points, bands at 4 k-points): 10 s on 4 vCPUs (Intel Xeon).", "r²SCAN+rVV10+SOC single point with band energies (70 atoms, 1 k-point, bands at 1 k-point): 2.6 min on 16 vCPUs (Intel Xeon).", "HSE06 single point with unfolded bands (70 atoms, 1 k-point, bands at 1 k-point): 20 min on 32 vCPUs (Intel Xeon).", "Together these used 13 vCPU-hours.", "Of these, the runs added for a random alloy's supercell (methods run: r²SCAN+rVV10, a learned potential, HSE06, r²SCAN+rVV10+SOC) used 13 vCPU-hours.", "A calculation may also rest on runs that weren't added for it.", "Its runs, timed or not, include those on its pure end members."]}}